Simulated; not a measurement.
{"stack_from_the_bottom_up": "Ru(0001) | PdAl(001)", "subject": "The electrical resistance and the adhesion of a clean, sharp join of two conductors, as at the floor of a via in a chip's wiring.", "series": ["Sharp joins with Ru(0001) (what changes is the other conductor, and with it the match of the lattices)", "Sharp joins with PdAl(001) (what changes is the other conductor, and with it the match of the lattices)"], "method": {"structure": "Plane-wave PAW r²SCAN in our DFT code, at 0 K, with a smooth cutoff centred on 450 eV and no spin–orbit coupling. The slab has 139 atoms and 95 Å², with vacuum beyond it and a dipole correction. Its crystals share one plane lattice, at which each bulk was relaxed along the normal. Each lead's outer planes keep that bulk's spacing, and the upper ones move as one block. The rest was relaxed with 10 k-points in the plane and 0.2 eV of Gaussian smearing, without spin.", "search": "The learned potentials PET-MAD-XS and PET-MAD proposed forms, in 360 relaxations and short anneals. Those varied each crystal's translation and twin, and the number of each lead's atoms at its face (by whole formula units), which come from or go to its bulk. 2 of 2 independent searches ended within 0.01 J/m² of PET-MAD's lowest. r²SCAN relaxed 5 forms, and the lowest that kept both leads' crystals whole is given, whose start PET-MAD had put 0.01 J/m² over its own. The faces, their terminations and orientation, and the repeat were chosen, and not searched. The interfaces were kept sharp, so mixing and reaction weren't tried.", "resistance": "Landauer transmission at zero bias between two semi-infinite perfect crystals, from plane-wave PAW DFT in our DFT code, in r²SCAN, PBEsol and LAK (the meta-GGA of Lebeda, Aschebrock and Kümmel), all on one structure. The junction's potential comes from a slab of 310 atoms, with about 15 Å or more of each crystal, k-points that span 38 Å or more, a Gaussian smearing of 0.1 eV and no search for lower electronic states. Each crystal's potential comes from a bulk run of its own. The plane waves fade out smoothly around 450 eV in r²SCAN, 360 eV in PBEsol and 570 eV in LAK. The conductance per area, G, is averaged over the electrons' energies at 300 K, with the atoms at rest, and is summed over 52 inequivalent k-points in r²SCAN, on a fixed mesh of 10×10. With G₁ and G₂ the perfect crystals' ballistic conductances, the specific resistance is 1/G − (1/G₁ + 1/G₂)/2, a formula that takes the arriving electrons' directions to be randomised. 1 fΩ m² is 10⁻¹⁵ Ω m².", "adhesion": "The work of adhesion parts two materials. A bare lead is left with a perfect, pure face, for which any atoms come from or go to its bulk. Each half keeps the stack's plane lattice, and was shaken and relaxed by r²SCAN, with no search for reconstructions. The energies are single points with 20 k-points and 0.15 eV of smearing, extrapolated to none, each with a search for lower electronic states, which tries other magnetic orders in r²SCAN only. PBEsol and RPBE use r²SCAN's structures, scaled evenly to their own mean volume of the two leads."}, "checks_and_errors": {"resistance": "This method missed its lab check. On sharp joins of 27 pairs of elemental metals, the main method differed from the resistances measured in cold, mostly sputtered multilayers by a factor of 1.8 on average, with 16 too high, and several off by over threefold. A magnet counted by a quarter of the sum of its two spins' resistances. Without the 4 pairs that mix most in those samples the mean factor was 1.6. Where two pairs' measurements differ by over 75%, it ordered them rightly 83% of the time. Through a layer of h-BN it was many orders of magnitude under the one measurement, whose transferred sheet may not have been in clean contact. We found no usable measurement for a conducting liner, a residue or a compound's join. As a second code, SIESTA with TBtrans repeated 88 of our smaller junctions in PBEsol, on the same structures and by the same formula. Of those, 53 had a liner or residue, and 81 were drawn at random. It gave no result on 2 more. It hadn't finished 2 more. Our DFT code's whole resistance differed from SIESTA's by a median 1.9%, and by at most 17%.", "adhesion": "Works of adhesion missed our lab check, on 12 similar pairs, nearly all with Cu. Clean cells at 0 K differed from the measurements, most of which were made hot, by 99% of their size on average (10 too high).", "our_tests_of_these_stacks": "In 12 stacks, longer leads with refined k-points moved the resistance by under 4%, but by 9% through graphene. In eight, denser k-points moved the work by under 1%. Relaxing 4 Å more of each lead moved the work by up to 3%, and the resistance by up to 4% in six joins and by 5, 9 and 21% through three crystalline films. In 12 joins drawn at random, a search of twice the effort from another seed found a form over 0.01 J/m² lower once, by 0.02 J/m². Another orientation can change both values far more. ", "limits": "A real join is often rough, mixed or contaminated. A small repeat has no widely spaced misfit dislocations, and fixes the crystals' orientation and strain."}, "layers_in_r²SCAN": {"lower Ru": {"crystal": "hcp", "surface_cells": 15, "principal_strains_in_the_plane_percent": [0.9, -1.0], "strain_along_the_normal_percent": 0.0}, "upper PdAl": {"crystal": "B20", "surface_cells": 4, "principal_strains_in_the_plane_percent": [1.0, -0.9], "strain_along_the_normal_percent": -0.1, "least_angle_between_its_closest_rows_and_those_of_the_crystal_below_deg": 7}, "atoms_added_to_the_lower_and_the_upper_lead's_perfect_face": [0, 0]}, "resistance": {"by_method": {"r²SCAN": {"specific_resistance_fOhm_m2": 3.67, "conductance_per_fOhm_m2": 0.1931, "perfect_crystal's_ballistic_conductance_per_fOhm_m2": {"lower Ru": 1.69, "upper PdAl": 0.413}, "percent_of_channels_reflected": {"lower Ru": 88.5, "upper PdAl": 53.2}, "percent_that_must_reflect_for_want_of_a_channel_at_the_same_wavevector_of_this_cell": {"lower Ru": 75.0, "upper PdAl": 0.0}, "change_in_the_resistance_on_every_other_k_point_percent": 0.5}, "PBEsol": {"specific_resistance_fOhm_m2": 3.79, "conductance_per_fOhm_m2": 0.1879, "perfect_crystal's_ballistic_conductance_per_fOhm_m2": {"lower Ru": 1.68, "upper PdAl": 0.406}, "percent_of_channels_reflected": {"lower Ru": 88.8, "upper PdAl": 53.7}, "percent_that_must_reflect_for_want_of_a_channel_at_the_same_wavevector_of_this_cell": {"lower Ru": 76.0, "upper PdAl": 1.0}, "change_in_the_resistance_on_every_other_k_point_percent": -0.3}, "LAK": {"specific_resistance_fOhm_m2": 3.55, "conductance_per_fOhm_m2": 0.1985, "perfect_crystal's_ballistic_conductance_per_fOhm_m2": {"lower Ru": 1.69, "upper PdAl": 0.419}, "percent_of_channels_reflected": {"lower Ru": 88.3, "upper PdAl": 52.7}, "percent_that_must_reflect_for_want_of_a_channel_at_the_same_wavevector_of_this_cell": {"lower Ru": 75.0, "upper PdAl": 0.0}, "change_in_the_resistance_on_every_other_k_point_percent": 1.0}}, "range_across_methods_as_percent_of_their_mean": 6.6, "what_it_adds_to_a_via_of_10_by_10_nm_in_r²SCAN_ohm": 36.7, "specific_resistance_if_the_join_scattered_every_electron_at_random_from_r²SCAN's_leads_fOhm_m2": 1.51}, "adhesion": {"lower Ru | upper PdAl": {"work_of_adhesion_J_m2": {"r²SCAN": 2.98, "PBEsol": 3.21, "RPBE": 2.4}, "work_functions_of_the_parted_faces_in_r²SCAN_eV": {"lower half": 4.96, "upper half": 4.39}}}, "with_copper_for_comparison": {"Cu(111) | Ru(0001)": {"specific_resistance_fOhm_m2": {"r²SCAN": 1.05, "PBEsol": 1.06, "LAK": 1.04}, "work_of_adhesion_J_m2": {"r²SCAN": 3.33, "PBEsol": 3.56, "RPBE": 2.57}}, "Cu(111) | PdAl(001)": {"specific_resistance_fOhm_m2": {"r²SCAN": 2.47, "PBEsol": 2.56, "LAK": 2.4}, "work_of_adhesion_J_m2": {"r²SCAN": 2.3, "PBEsol": 2.47, "RPBE": 1.68}}}, "bonds_and_charges_in_r²SCAN": {"lower Ru | upper PdAl": {"about": "The upper PdAl's first layer here also takes in atoms from beneath its outermost ones, and the spacing counts from the mean height of them all.", "their_ranges_of_heights_A": [0.17, 0.93], "pairs_of_the_two_materials": {"Ru-Al": {"shortest_A": 2.4, "within_3.19_A": {"per_nm2": 24.3, "mean_A": 2.71}}, "Ru-Pd": {"shortest_A": 2.55, "within_3.41_A": {"per_nm2": 20.0, "mean_A": 2.93}}}, "atoms_at_the_interface": {"lower Ru": {"Ru": {"atoms": 15, "mean_bader_charge_e": -0.29}}, "upper PdAl": {"Pd": {"atoms": 8, "mean_bader_charge_e": -1.6}, "Al": {"atoms": 8, "mean_bader_charge_e": 1.87}}}}, "the leads' deeper relaxed planes": {"lower Ru": {"Ru": {"atoms": 30, "mean_bader_charge_e": 0.01}}, "upper PdAl": {"Pd": {"atoms": 12, "mean_bader_charge_e": -1.76}, "Al": {"atoms": 12, "mean_bader_charge_e": 1.9}}}, "net_bader_charge_e_per_nm2": {"lower Ru": -4.2, "upper PdAl": 4.2}}, "structure": {"about": "The relaxed slab. Its first 30 atoms and its next 24 are perfect crystal, which the lower and the upper lead continue.", "cell_A": [[9.7406, 0.0, 0.0], [0.1875, 9.737, 0.0], [0.0, 0.0, 33.0]], "atoms_A": [["Ru", -0.003, -0.002, 8.632], ["Ru", 0.697, 2.594, 8.632], ["Ru", 1.396, 5.191, 8.632], ["Ru", 2.096, 7.787, 8.632], ["Ru", 2.607, 0.647, 8.632], ["Ru", 3.307, 3.243, 8.632], ["Ru", 4.006, 5.84, 8.632], ["Ru", 4.706, 8.436, 8.632], ["Ru", 5.217, 1.296, 8.632], ["Ru", 5.917, 3.892, 8.632], ["Ru", 6.616, 6.489, 8.632], ["Ru", 7.316, 9.085, 8.632], ["Ru", 7.827, 1.945, 8.632], ["Ru", 8.527, 4.541, 8.632], ["Ru", 9.226, 7.138, 8.632], ["Ru", 0.594, 8.225, 6.5], ["Ru", 1.106, 1.084, 6.5], ["Ru", 1.805, 3.681, 6.5], ["Ru", 2.504, 6.277, 6.5], ["Ru", 3.204, 8.874, 6.5], ["Ru", 3.716, 1.734, 6.5], ["Ru", 4.415, 4.33, 6.5], ["Ru", 5.114, 6.927, 6.5], ["Ru", 5.814, 9.523, 6.5], ["Ru", 6.326, 2.383, 6.5], ["Ru", 7.025, 4.979, 6.5], ["Ru", 7.724, 7.576, 6.5], ["Ru", 8.236, 0.435, 6.5], ["Ru", 8.936, 3.032, 6.5], ["Ru", 9.635, 5.628, 6.5], ["Al", 0.334, 1.953, 22.723], ["Al", 0.428, 6.822, 22.723], ["Al", 5.204, 1.953, 22.723], ["Al", 5.298, 6.822, 22.723], ["Pd", 9.258, 9.298, 22.755], ["Pd", 9.164, 4.43, 22.755], ["Pd", 4.388, 9.298, 22.755], ["Pd", 4.294, 4.43, 22.755], ["Pd", 1.927, 8.302, 24.192], ["Pd", 1.833, 3.434, 24.192], ["Pd", 6.797, 8.302, 24.192], ["Pd", 6.703, 3.434, 24.192], ["Al", 2.744, 1.032, 24.235], ["Al", 2.837, 5.9, 24.235], ["Al", 7.614, 1.032, 24.235], ["Al", 7.708, 5.9, 24.235], ["Al", 9.27, 8.341, 25.154], ["Al", 9.176, 3.473, 25.154], ["Al", 4.4, 8.341, 25.154], ["Al", 4.306, 3.473, 25.154], ["Pd", 0.346, 0.997, 25.186], ["Pd", 0.44, 5.865, 25.186], ["Pd", 5.216, 0.997, 25.186], ["Pd", 5.31, 5.865, 25.186], ["Ru", 0.574, 8.231, 15.073], ["Ru", 1.116, 1.091, 15.036], ["Ru", 1.827, 3.608, 14.911], ["Ru", 2.476, 6.264, 14.998], ["Ru", 3.239, 8.855, 14.993], ["Ru", 3.752, 1.731, 14.898], ["Ru", 4.414, 4.327, 15.063], ["Ru", 5.099, 6.957, 14.924], ["Ru", 5.741, 9.566, 14.98], ["Ru", 6.309, 2.409, 14.977], ["Ru", 7.081, 5.077, 14.936], ["Ru", 7.639, 7.609, 14.97], ["Ru", 8.261, 0.45, 15.014], ["Ru", 8.943, 3.059, 15.047], ["Ru", 9.681, 5.604, 15.073], ["Ru", 0.178, 9.719, 12.935], ["Ru", 0.671, 2.584, 12.896], ["Ru", 1.391, 5.185, 12.896], ["Ru", 2.077, 7.792, 12.949], ["Ru", 2.6, 0.637, 12.9], ["Ru", 3.332, 3.253, 12.899], ["Ru", 4.011, 5.83, 12.932], ["Ru", 4.706, 8.44, 12.866], ["Ru", 5.243, 1.306, 12.861], ["Ru", 5.919, 3.918, 12.934], ["Ru", 6.608, 6.512, 12.844], ["Ru", 7.317, 9.114, 12.906], ["Ru", 7.844, 1.954, 12.917], ["Ru", 8.546, 4.532, 12.92], ["Ru", 9.232, 7.137, 12.95], ["Ru", 0.59, 8.223, 10.783], ["Ru", 1.104, 1.08, 10.777], ["Ru", 1.809, 3.675, 10.773], ["Ru", 2.505, 6.281, 10.781], ["Ru", 3.194, 8.869, 10.775], ["Ru", 3.716, 1.735, 10.765], ["Ru", 4.419, 4.335, 10.763], ["Ru", 5.103, 6.927, 10.753], ["Ru", 5.816, 9.527, 10.753], ["Ru", 6.332, 2.398, 10.767], ["Ru", 7.032, 4.978, 10.762], ["Ru", 7.736, 7.588, 10.772], ["Ru", 8.239, 0.436, 10.769], ["Ru", 8.934, 3.037, 10.765], ["Ru", 9.633, 5.634, 10.778], ["Pd", 2.747, 2.169, 17.198], ["Pd", 1.191, 6.833, 17.493], ["Pd", 7.695, 1.856, 17.253], ["Pd", 6.149, 6.516, 17.394], ["Al", 1.991, 9.377, 17.106], ["Al", 1.84, 4.58, 17.133], ["Al", 6.983, 9.142, 17.072], ["Al", 6.56, 4.078, 17.056], ["Al", 0.345, 2.076, 17.505], ["Al", 8.591, 6.921, 17.118], ["Al", 5.189, 1.839, 17.374], ["Al", 3.703, 6.992, 17.097], ["Pd", 9.374, 9.287, 17.918], ["Pd", 9.009, 4.455, 17.775], ["Pd", 4.459, 9.298, 17.819], ["Pd", 4.243, 4.44, 17.99], ["Pd", 2.066, 8.402, 19.479], ["Pd", 1.787, 3.465, 19.442], ["Pd", 6.88, 8.281, 19.441], ["Pd", 6.671, 3.354, 19.443], ["Al", 2.829, 1.041, 19.445], ["Al", 2.799, 5.891, 19.505], ["Al", 7.681, 0.923, 19.524], ["Al", 7.662, 5.79, 19.476], ["Al", 9.359, 8.321, 20.277], ["Al", 9.146, 3.477, 20.251], ["Al", 4.475, 8.343, 20.271], ["Al", 4.292, 3.478, 20.325], ["Pd", 0.396, 1.053, 20.319], ["Pd", 0.409, 5.89, 20.296], ["Pd", 5.244, 1.016, 20.311], ["Pd", 5.303, 5.897, 20.315], ["Pd", 2.829, 2.009, 21.818], ["Pd", 2.923, 6.882, 21.819], ["Pd", 7.703, 1.997, 21.819], ["Pd", 7.797, 6.857, 21.8], ["Al", 1.991, 9.308, 21.859], ["Al", 1.865, 4.427, 21.849], ["Al", 6.85, 9.274, 21.848], ["Al", 6.741, 4.404, 21.84]]}, "run_times": ["r²SCAN relaxation of a bulk crystal, in our DFT code (2 atoms): 7 s on 8 vCPUs (AMD EPYC).", "r²SCAN relaxation of a bulk crystal, in our DFT code (8 atoms): 9 s on 16 vCPUs (Intel Xeon).", "r²SCAN relaxation of the bulk crystals on their common plane lattice, in our DFT code (8 atoms): 128 s on 16 vCPUs (Intel Xeon).", "search for the stack's forms with the learned potentials PET-MAD-XS and PET-MAD, 2 runs (139 atoms): 535 to 735 s each on 16 vCPUs (AMD EPYC).", "r²SCAN relaxation of the stack, in our DFT code, 5 runs (137 to 139 atoms): 650 to 1,074 s each on 16 vCPUs (Intel Xeon).", "r²SCAN single point of a strained bulk crystal, in our DFT code, 2 runs (2 to 8 atoms): 42 to 96 s each on 16 vCPUs (AMD EPYC).", "r²SCAN single point, in our DFT code (139 atoms): 983 s on 32 vCPUs (AMD EPYC).", "r²SCAN relaxation of one of the parted halves, in our DFT code, 2 runs (64 to 75 atoms): 58 to 132 s each on 16 vCPUs (AMD EPYC).", "r²SCAN single point, in our DFT code, 2 runs (64 to 75 atoms): 452 to 1,364 s each on 16 vCPUs (AMD EPYC).", "PBEsol relaxation of a bulk crystal, in our DFT code (2 atoms): 10 s on 8 vCPUs (AMD EPYC).", "PBEsol relaxation of a bulk crystal, in our DFT code (8 atoms): 25 s on 16 vCPUs (Intel Xeon).", "PBEsol single point, in our DFT code, 2 runs (64 to 75 atoms): 376 to 760 s each on 16 vCPUs (Intel Xeon).", "RPBE relaxation of a bulk crystal, in our DFT code (2 atoms): 7 s on 8 vCPUs (AMD EPYC).", "RPBE relaxation of a bulk crystal, in our DFT code (8 atoms): 44 s on 16 vCPUs (Intel Xeon).", "RPBE single point, in our DFT code, 2 runs (64 to 75 atoms): 635 to 829 s each on 16 vCPUs (AMD EPYC, Intel Xeon).", "PBEsol single point, in our DFT code (139 atoms): 42 s on one H100.", "RPBE single point, in our DFT code (139 atoms): 43 s on one H100.", "r²SCAN transmission in our DFT code (310 atoms): 179 s on one H100.", "PBEsol transmission in our DFT code (310 atoms): 154 s on one H100.", "LAK transmission in our DFT code (310 atoms): 226 s on one H100."]}